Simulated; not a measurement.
{"subject": "A step of wet etching: the Si–N bond of Si(NH₂)₃–N(SiH₃)₂, attacked in water by two HF, with 3 further water molecules", "context": "The cluster is a free molecule that stands for one site of silicon nitride, with no lattice to hold it. The etchant is met in concentrated HF. Clusters and etchants are crossed systematically, so this needn't be a workable etch, and one step's rate isn't a film's etch rate.", "cluster_smiles": "N[Si:1](N)(N)[N:2]([SiH3])[SiH3]", "etchant_smiles": "[FH:3].F", "numbered_atoms": "1 is the centre, 2 leaves it, and 3 or an atom like it attacks. Protons on N, O, S and halogens are free to move, so the names are of the starting forms.", "total_charge": 0, "method": {"search": "A learned potential (OrbMol-v2), with a correction for the solvent that we fitted to DFT, searched at random for the complexes, intermediates and saddles, with protons passing directly or by way of the other molecules. It kept only paths on which the named etchant breaks the named bond, though a water may bind the centre too, and which leave the cluster's other bonds whole. So an attack by another of the molecules, on another bond or on a capping group may be faster. Most of that search ran on a quicker network that we taught to copy the potential, which then refined the lowest. All structures are closed shells, so no path by way of radicals, or of the solid's own electrons and holes, was searched.", "structures_and_vibrations": "B3LYP-D4 in PySCF, in a C-PCM continuum of water with SMD's radii (but at least 2 Å for metals), then converged the lowest candidates, followed each saddle downhill to both its ends by relaxations in short steps, and gave the vibrations, by differences of its forces. Its basis is def2-SVP on H to F, and def2-TZVP on heavier atoms without the main groups' f functions, with diffuse functions on N, chalcogens and halogens. Every structure, vibration and energy here is from DFT or beyond. ", "energies": "Final energies are single points by PySCF, in the def2-TZVPD basis with density fitting, in SMD's continuum of water at 25 °C, with SMD18's radii for Br and I and at least 2 Å for each metal. Elements past Kr have def2's scalar-relativistic core potentials, and there is no other relativity, no spin–orbit coupling and no counterpoise correction. The second continuum is C-PCM, with 1.2 times the van der Waals radii (1.32 Å for H, and at least 2.4 Å for metals) and no surface tensions. The values in a vacuum are on the same structures. There most ions with two or more negative charges don't bind their last electrons, which only the basis holds in. CCSD(T) is a composite estimate of its basis limit in a vacuum, with ωB97M-V's solvation energy added: Hartree–Fock in quadruple zeta, MP2's correlation extrapolated from triple and quadruple zeta (both by PySCF), and Psi4's DLPNO-CCSD(T) less its local MP2 in triple zeta, with its normal cut-offs, but for a tight one on pairs and looser ones on triples. The bases are jun-cc-pV(n+d)Z for H, B to F and Al to Cl, cc-pwCVnZ for the d block, and aug-cc-pwCVnZ less its highest diffuse shell for the heavier p block, with core potentials from Cu on. The d block's outer cores and the heavier p block's d shells are correlated, and other cores are frozen. On 14 small reactions of ours, the local approximation was 0.014 eV (0.6% of their mean size) from canonical CCSD(T) on average, and at most 0.04 eV (3%), and bound every complex a little too weakly.", "charges_and_bond_orders": "Charges, Wiberg's bond orders (both in intrinsic atomic orbitals) and frontier levels are ωB97M-V's in SMD. Atoms are numbered by their lines in that point's own structure, and angles are in degrees.", "free_energies": "A free energy adds to each method's energy the zero-point and thermal terms of a rigid rotor and harmonic oscillator, with Grimme's free-rotor entropy for soft modes, at 1 mol/L. Each state is the lowest arrangement that was found for it, with no symmetry number or entropy of conformers, so values are for one bond. Changes of conformer and of hydrogen bonds, the moves of protons away from an intermediate's centre or within the reactants' and products' complexes, and a metal's uptake of water are all taken to be fast.", "barriers_and_rates": "The barrier is the largest rise in free energy along the path, from the separate reactants, their complex, or any intermediate that is reached before that rise's top. B3LYP-D4, with estimated thermal terms, judges which minima off the path are so reached. But where such a minimum seemed deep enough to raise the barrier, and its way in lay within about 30 kJ/mol of that top, ωB97M-V at 25 °C settles it for all methods. Every method's barrier is along the path that is lowest by ωB97M-V, which needn't be its own lowest. Rates are Eyring's, with no tunnelling or recrossing. The continuum is that of pure water at 25 °C at every temperature, which is a rough stand-in for a hot or concentrated bath, and its own entropy is counted in the energy. Bringing molecules together costs a gas's entropy here, so a barrier from the separate reactants probably grows too fast with temperature, by roughly 15 kJ/mol in 100 K, and these rates give no reliable activation energy."}, "known_errors": "These calculations missed their check against measurements, in every method. On 31 measured rates of molecules in water, ωB97M-V's barriers are 13 kJ/mol (17%) off on average, which is over a hundredfold in rate. It orders 49 of 53 clearly different pairs of molecules' rates rightly, but its differences are about as far off as the measured ones are large. Against 19 etch rates of Si, Ge and their compounds, each taken as one site's barrier, it's 27 kJ/mol (30%) off, and orders only 16 of 21 clear pairs rightly, so it doesn't predict selectivities. Its 22 activation energies are 30 kJ/mol (51%) too low on average. No molecule tested an oxidation, fluoride's attack on Si, or any bond of Si or Ge but Si–O, and nothing tested HfO₂, ZrO₂, a low-k film or any III–V compound but AlN. For Si–N bonds, ωB97M-V's barriers are 38 kJ/mol (40%) too low on average against six etch rates of silicon nitride, and they wrongly make it faster than silica in dilute HF. In our own tests, three new searches in place of the one, with an earlier and less thorough way of following them up, moved 102 barriers by 4 kJ/mol (6%) on average, 13 of them by over 10, and by at most 26. Converging and vibrating the structures again in a triple-zeta basis on every atom moved 21 smaller cases' barriers by 1.2 kJ/mol (1.4%) on average, and by at most 4. The forces leave out the grid's response. Adding it, on a finer grid, moved 34 structures' free energies by 0.3 kJ/mol on average (0.4% of a typical barrier), and by at most 3.", "separate_reactants": {"about": "The zero of every level is the cluster alone at 1 mol/L, and the etchant together with its waters at 1 mol/L, each in the continuum. That leaves out the coming together of HF and HF from a dilute bath, whose free energy is +4 kJ/mol by ωB97M-V at 1 mol/L, from three waters round each.", "cluster": {"centre": "Si2", "centre's_charge": 1.73, "centre's_neighbours": [{"atoms": "Si2–N5", "group": "N(Si)(Si), which leaves", "length_ang": 1.753, "bond_order": 0.69, "charge": -1.33, "hydrogen_bonds_accepted": 0}, {"atoms": "Si2–N1", "group": "NH₂", "length_ang": 1.714, "bond_order": 0.82, "charge": -1.05, "hydrogen_bonds_accepted": 0, "angle_from_the_leaving_atom": 118}, {"atoms": "Si2–N3", "group": "NH₂", "length_ang": 1.719, "bond_order": 0.8, "charge": -1.04, "hydrogen_bonds_accepted": 0, "angle_from_the_leaving_atom": 104}, {"atoms": "Si2–N4", "group": "NH₂", "length_ang": 1.718, "bond_order": 0.8, "charge": -1.04, "hydrogen_bonds_accepted": 0, "angle_from_the_leaving_atom": 104}], "highest_filled_eV": -9.353, "lowest_empty_eV": 0.843}, "etchant_with_its_waters": {"molecules": "2 HF + 3 H₂O", "highest_filled_eV": -11.835}}, "mechanism": "associative: the centre takes a new group, and the bond breaks afterwards", "lowest_path_found": [{"point": "the reactants' complex", "molecules": "Si₃H₁₃N₄⁺ + HF₂⁻ + 3 H₂O", "free_energy_at_25_C_kJ_per_mol": {"ωB97M-V": -8.4, "PBE0-D3(BJ)": -15.1, "r²SCAN-D4": -13.4, "LC-ωPBE-D3(BJ)": -13.4, "ωB97M-V in C-PCM": -0.3}, "energy_without_thermal_terms_by_ωB97M-V_kJ_per_mol": -66.1, "centre": "Si2", "centre's_charge": 1.76, "centre's_neighbours": [{"atoms": "Si2–N5", "group": "N(Si)(Si), which leaves", "length_ang": 1.716, "bond_order": 0.78, "charge": -1.33, "hydrogen_bonds_accepted": 0}, {"atoms": "Si2–N1", "group": "NH₃", "length_ang": 1.834, "bond_order": 0.56, "charge": -0.81, "hydrogen_bonds_accepted": 0, "angle_from_the_leaving_atom": 106}, {"atoms": "Si2–N3", "group": "NH₂", "length_ang": 1.683, "bond_order": 0.9, "charge": -1.04, "hydrogen_bonds_accepted": 0, "angle_from_the_leaving_atom": 112}, {"atoms": "Si2–N4", "group": "NH₂", "length_ang": 1.708, "bond_order": 0.83, "charge": -1.01, "hydrogen_bonds_accepted": 1, "angle_from_the_leaving_atom": 115}]}, {"point": "saddle 1", "what": "Between the two ends of its descents, Si2–F8 forms.", "unstable_mode_per_cm": "75i", "that_mode_mostly_changes": ["Si2–F8"], "free_energy_at_25_C_kJ_per_mol": {"ωB97M-V": -4.2, "PBE0-D3(BJ)": 3.4, "r²SCAN-D4": -2.9, "LC-ωPBE-D3(BJ)": -4.4, "ωB97M-V in C-PCM": 5.3}, "energy_without_thermal_terms_by_ωB97M-V_kJ_per_mol": -61.1, "centre": "Si2", "centre's_charge": 1.73, "centre's_neighbours": [{"atoms": "Si2–N5", "group": "N(Si)(Si), which leaves", "length_ang": 1.72, "bond_order": 0.76, "charge": -1.32, "hydrogen_bonds_accepted": 0}, {"atoms": "Si2–N1", "group": "NH₂", "length_ang": 1.701, "bond_order": 0.84, "charge": -1.02, "hydrogen_bonds_accepted": 0, "angle_from_the_leaving_atom": 111}, {"atoms": "Si2–N3", "group": "NH₃", "length_ang": 1.866, "bond_order": 0.54, "charge": -0.78, "hydrogen_bonds_accepted": 0, "angle_from_the_leaving_atom": 106}, {"atoms": "Si2–N4", "group": "NH₂", "length_ang": 1.701, "bond_order": 0.85, "charge": -1.02, "hydrogen_bonds_accepted": 0, "angle_from_the_leaving_atom": 111}, {"atoms": "Si2–F8", "group": "F", "length_ang": 2.522, "bond_order": 0.11, "charge": -0.61, "hydrogen_bonds_accepted": 2, "angle_from_the_leaving_atom": 85}]}, {"point": "intermediate 1", "what": "an adduct", "molecules": "Si₃H₁₃N₄F + HF + 3 H₂O", "free_energy_at_25_C_kJ_per_mol": {"ωB97M-V": -41.1, "PBE0-D3(BJ)": -40.9, "r²SCAN-D4": -44.7, "LC-ωPBE-D3(BJ)": -45.6, "ωB97M-V in C-PCM": -27.2}, "energy_without_thermal_terms_by_ωB97M-V_kJ_per_mol": -113.5, "centre": "Si2", "centre's_charge": 1.76, "centre's_neighbours": [{"atoms": "Si2–N5", "group": "N(Si)(Si), which leaves", "length_ang": 1.753, "bond_order": 0.72, "charge": -1.32, "hydrogen_bonds_accepted": 0}, {"atoms": "Si2–N1", "group": "NH₃", "length_ang": 1.995, "bond_order": 0.43, "charge": -0.77, "hydrogen_bonds_accepted": 0, "angle_from_the_leaving_atom": 93}, {"atoms": "Si2–N3", "group": "NH₂", "length_ang": 1.78, "bond_order": 0.68, "charge": -0.93, "hydrogen_bonds_accepted": 1, "angle_from_the_leaving_atom": 118}, {"atoms": "Si2–N4", "group": "NH₂", "length_ang": 1.74, "bond_order": 0.79, "charge": -1.0, "hydrogen_bonds_accepted": 1, "angle_from_the_leaving_atom": 120}, {"atoms": "Si2–F9", "group": "F", "length_ang": 1.746, "bond_order": 0.45, "charge": -0.61, "hydrogen_bonds_accepted": 1, "angle_from_the_leaving_atom": 92}]}, {"point": "saddle 2", "what": "Between the two ends of its descents, H25 moves from F9 to O12 and H31 moves from O12 to N1.", "unstable_mode_per_cm": "975i", "that_mode_mostly_changes": ["N1–H31", "O12–H31", "F9–H25", "O12–H25"], "free_energy_at_25_C_kJ_per_mol": {"ωB97M-V": -27.7, "PBE0-D3(BJ)": -34.2, "r²SCAN-D4": -43.4, "LC-ωPBE-D3(BJ)": -34.4, "ωB97M-V in C-PCM": -19.2}, "energy_without_thermal_terms_by_ωB97M-V_kJ_per_mol": -96.7, "centre": "Si2", "centre's_charge": 1.76, "centre's_neighbours": [{"atoms": "Si2–N5", "group": "N(Si)(Si), which leaves", "length_ang": 1.755, "bond_order": 0.72, "charge": -1.32, "hydrogen_bonds_accepted": 0}, {"atoms": "Si2–N1", "group": "NH₂", "length_ang": 1.799, "bond_order": 0.65, "charge": -0.91, "hydrogen_bonds_accepted": 1, "angle_from_the_leaving_atom": 114}, {"atoms": "Si2–N3", "group": "NH₃", "length_ang": 1.995, "bond_order": 0.44, "charge": -0.78, "hydrogen_bonds_accepted": 0, "angle_from_the_leaving_atom": 93}, {"atoms": "Si2–N4", "group": "NH₂", "length_ang": 1.737, "bond_order": 0.79, "charge": -0.99, "hydrogen_bonds_accepted": 1, "angle_from_the_leaving_atom": 124}, {"atoms": "Si2–F8", "group": "F", "length_ang": 1.726, "bond_order": 0.47, "charge": -0.64, "hydrogen_bonds_accepted": 0, "angle_from_the_leaving_atom": 92}], "other_changing_bonds": [{"atoms": "N1–H31", "length_ang": 1.358, "bond_order": 0.37}, {"atoms": "F9–H25", "length_ang": 1.19, "bond_order": 0.36}, {"atoms": "O12–H25", "length_ang": 1.163, "bond_order": 0.47}, {"atoms": "O12–H31", "length_ang": 1.166, "bond_order": 0.48}]}, {"point": "intermediate 2", "what": "an adduct", "molecules": "Si₃H₁₄N₄F⁺ + F⁻ + 3 H₂O", "free_energy_at_25_C_kJ_per_mol": {"ωB97M-V": -60.5, "PBE0-D3(BJ)": -59.2, "r²SCAN-D4": -66.2, "LC-ωPBE-D3(BJ)": -64.2, "ωB97M-V in C-PCM": -47.2}, "energy_without_thermal_terms_by_ωB97M-V_kJ_per_mol": -145.2, "centre": "Si2", "centre's_charge": 1.78, "centre's_neighbours": [{"atoms": "Si2–N5", "group": "N(Si)(Si), which leaves", "length_ang": 1.743, "bond_order": 0.7, "charge": -1.34, "hydrogen_bonds_accepted": 0}, {"atoms": "Si2–N1", "group": "NH₂", "length_ang": 1.715, "bond_order": 0.84, "charge": -1.0, "hydrogen_bonds_accepted": 1, "angle_from_the_leaving_atom": 119}, {"atoms": "Si2–N3", "group": "NH₃", "length_ang": 1.934, "bond_order": 0.48, "charge": -0.77, "hydrogen_bonds_accepted": 0, "angle_from_the_leaving_atom": 97}, {"atoms": "Si2–N4", "group": "NH₃", "length_ang": 1.95, "bond_order": 0.47, "charge": -0.76, "hydrogen_bonds_accepted": 0, "angle_from_the_leaving_atom": 96}, {"atoms": "Si2–F8", "group": "F", "length_ang": 1.656, "bond_order": 0.57, "charge": -0.58, "hydrogen_bonds_accepted": 1, "angle_from_the_leaving_atom": 110}]}, {"point": "saddle 3", "what": "Between the two ends of its descents, Si2–F8 forms.", "unstable_mode_per_cm": "108i", "that_mode_mostly_changes": ["Si2–F8"], "free_energy_at_25_C_kJ_per_mol": {"ωB97M-V": -56.1, "PBE0-D3(BJ)": -44.3, "r²SCAN-D4": -57.7, "LC-ωPBE-D3(BJ)": -55.0, "ωB97M-V in C-PCM": -37.5}, "energy_without_thermal_terms_by_ωB97M-V_kJ_per_mol": -134.3, "centre": "Si2", "centre's_charge": 1.77, "centre's_neighbours": [{"atoms": "Si2–N5", "group": "N(Si)(Si), which leaves", "length_ang": 1.766, "bond_order": 0.67, "charge": -1.33, "hydrogen_bonds_accepted": 0}, {"atoms": "Si2–N1", "group": "NH₃", "length_ang": 1.936, "bond_order": 0.47, "charge": -0.74, "hydrogen_bonds_accepted": 0, "angle_from_the_leaving_atom": 97}, {"atoms": "Si2–N3", "group": "NH₃", "length_ang": 1.934, "bond_order": 0.48, "charge": -0.75, "hydrogen_bonds_accepted": 0, "angle_from_the_leaving_atom": 98}, {"atoms": "Si2–N4", "group": "NH₂", "length_ang": 1.736, "bond_order": 0.78, "charge": -1.01, "hydrogen_bonds_accepted": 0, "angle_from_the_leaving_atom": 104}, {"atoms": "Si2–F8", "group": "F", "length_ang": 2.445, "bond_order": 0.14, "charge": -0.64, "hydrogen_bonds_accepted": 3, "angle_from_the_leaving_atom": 172}, {"atoms": "Si2–F9", "group": "F", "length_ang": 1.675, "bond_order": 0.53, "charge": -0.6, "hydrogen_bonds_accepted": 0, "angle_from_the_leaving_atom": 98}]}, {"point": "intermediate 3", "what": "an adduct", "molecules": "Si₃H₁₄N₄F₂ + 3 H₂O", "free_energy_at_25_C_kJ_per_mol": {"ωB97M-V": -101.6, "PBE0-D3(BJ)": -92.3, "r²SCAN-D4": -106.1, "LC-ωPBE-D3(BJ)": -99.0, "ωB97M-V in C-PCM": -90.6}, "energy_without_thermal_terms_by_ωB97M-V_kJ_per_mol": -187.2, "centre": "Si2", "centre's_charge": 1.79, "centre's_neighbours": [{"atoms": "Si2–N5", "group": "N(Si)(Si), which leaves", "length_ang": 1.841, "bond_order": 0.6, "charge": -1.32, "hydrogen_bonds_accepted": 0}, {"atoms": "Si2–N1", "group": "NH₃", "length_ang": 1.966, "bond_order": 0.44, "charge": -0.74, "hydrogen_bonds_accepted": 0, "angle_from_the_leaving_atom": 89}, {"atoms": "Si2–N3", "group": "NH₂", "length_ang": 1.821, "bond_order": 0.65, "charge": -0.98, "hydrogen_bonds_accepted": 1, "angle_from_the_leaving_atom": 179}, {"atoms": "Si2–N4", "group": "NH₃", "length_ang": 1.985, "bond_order": 0.43, "charge": -0.74, "hydrogen_bonds_accepted": 0, "angle_from_the_leaving_atom": 88}, {"atoms": "Si2–F8", "group": "F", "length_ang": 1.707, "bond_order": 0.48, "charge": -0.63, "hydrogen_bonds_accepted": 0, "angle_from_the_leaving_atom": 91}, {"atoms": "Si2–F9", "group": "F", "length_ang": 1.727, "bond_order": 0.46, "charge": -0.61, "hydrogen_bonds_accepted": 1, "angle_from_the_leaving_atom": 90}], "imaginary_modes_counted_as_real_per_cm": ["52i"]}, {"point": "saddle 4", "what": "Between the two ends of its descents, H14 moves from N1 to O11 and H31 moves from O11 to N5.", "unstable_mode_per_cm": "1004i", "that_mode_mostly_changes": ["O11–H14", "N1–H14"], "free_energy_at_25_C_kJ_per_mol": {"ωB97M-V": -22.0, "PBE0-D3(BJ)": -18.8, "r²SCAN-D4": -35.4, "LC-ωPBE-D3(BJ)": -23.4, "ωB97M-V in C-PCM": -10.6}, "energy_without_thermal_terms_by_ωB97M-V_kJ_per_mol": -96.2, "centre": "Si2", "centre's_charge": 1.79, "centre's_neighbours": [{"atoms": "Si2–N5", "group": "NH(Si)(Si), which leaves", "length_ang": 2.033, "bond_order": 0.41, "charge": -1.1, "hydrogen_bonds_accepted": 0}, {"atoms": "Si2–N1", "group": "NH₃", "length_ang": 1.859, "bond_order": 0.57, "charge": -0.88, "hydrogen_bonds_accepted": 0, "angle_from_the_leaving_atom": 90}, {"atoms": "Si2–N3", "group": "NH₂", "length_ang": 1.805, "bond_order": 0.66, "charge": -0.99, "hydrogen_bonds_accepted": 1, "angle_from_the_leaving_atom": 94}, {"atoms": "Si2–N4", "group": "NH₃", "length_ang": 1.957, "bond_order": 0.46, "charge": -0.75, "hydrogen_bonds_accepted": 0, "angle_from_the_leaving_atom": 171}, {"atoms": "Si2–F8", "group": "F", "length_ang": 1.72, "bond_order": 0.48, "charge": -0.63, "hydrogen_bonds_accepted": 0, "angle_from_the_leaving_atom": 86}, {"atoms": "Si2–F9", "group": "F", "length_ang": 1.709, "bond_order": 0.49, "charge": -0.63, "hydrogen_bonds_accepted": 0, "angle_from_the_leaving_atom": 89}], "other_changing_bonds": [{"atoms": "N1–H14", "length_ang": 1.255, "bond_order": 0.48}, {"atoms": "O11–H14", "length_ang": 1.263, "bond_order": 0.39}, {"atoms": "O11–H31", "length_ang": 1.777, "bond_order": 0.1}]}, {"point": "intermediate 4", "what": "an adduct", "molecules": "Si₃H₁₄N₄F₂ + 3 H₂O", "free_energy_at_25_C_kJ_per_mol": {"ωB97M-V": -37.2, "PBE0-D3(BJ)": -26.2, "r²SCAN-D4": -40.6, "LC-ωPBE-D3(BJ)": -33.2, "ωB97M-V in C-PCM": -27.7}, "energy_without_thermal_terms_by_ωB97M-V_kJ_per_mol": -122.2, "centre": "Si2", "centre's_charge": 1.78, "centre's_neighbours": [{"atoms": "Si2–N5", "group": "NH(Si)(Si), which leaves", "length_ang": 2.053, "bond_order": 0.39, "charge": -1.08, "hydrogen_bonds_accepted": 0}, {"atoms": "Si2–N1", "group": "NH₂", "length_ang": 1.812, "bond_order": 0.65, "charge": -0.99, "hydrogen_bonds_accepted": 1, "angle_from_the_leaving_atom": 93}, {"atoms": "Si2–N3", "group": "NH₂", "length_ang": 1.807, "bond_order": 0.65, "charge": -0.99, "hydrogen_bonds_accepted": 1, "angle_from_the_leaving_atom": 94}, {"atoms": "Si2–N4", "group": "NH₃", "length_ang": 1.967, "bond_order": 0.45, "charge": -0.75, "hydrogen_bonds_accepted": 0, "angle_from_the_leaving_atom": 169}, {"atoms": "Si2–F8", "group": "F", "length_ang": 1.726, "bond_order": 0.48, "charge": -0.63, "hydrogen_bonds_accepted": 0, "angle_from_the_leaving_atom": 85}, {"atoms": "Si2–F9", "group": "F", "length_ang": 1.73, "bond_order": 0.47, "charge": -0.63, "hydrogen_bonds_accepted": 0, "angle_from_the_leaving_atom": 87}]}, {"point": "saddle 5", "what": "Between the two ends of its descents, Si2–N5 breaks.", "unstable_mode_per_cm": "82i", "that_mode_mostly_changes": ["Si2–N5"], "free_energy_at_25_C_kJ_per_mol": {"ωB97M-V": -32.3, "PBE0-D3(BJ)": -19.3, "r²SCAN-D4": -35.0, "LC-ωPBE-D3(BJ)": -23.8, "ωB97M-V in C-PCM": -22.5}, "energy_without_thermal_terms_by_ωB97M-V_kJ_per_mol": -112.3, "centre": "Si2", "centre's_charge": 1.83, "centre's_neighbours": [{"atoms": "Si2–N5", "group": "NH(Si)(Si), which leaves", "length_ang": 2.633, "bond_order": 0.14, "charge": -1.14, "hydrogen_bonds_accepted": 0}, {"atoms": "Si2–N1", "group": "NH₂", "length_ang": 1.79, "bond_order": 0.68, "charge": -1.0, "hydrogen_bonds_accepted": 1, "angle_from_the_leaving_atom": 90}, {"atoms": "Si2–N3", "group": "NH₂", "length_ang": 1.775, "bond_order": 0.71, "charge": -0.99, "hydrogen_bonds_accepted": 1, "angle_from_the_leaving_atom": 86}, {"atoms": "Si2–N4", "group": "NH₃", "length_ang": 1.908, "bond_order": 0.48, "charge": -0.77, "hydrogen_bonds_accepted": 0, "angle_from_the_leaving_atom": 169}, {"atoms": "Si2–F8", "group": "F", "length_ang": 1.688, "bond_order": 0.53, "charge": -0.61, "hydrogen_bonds_accepted": 0, "angle_from_the_leaving_atom": 78}, {"atoms": "Si2–F9", "group": "F", "length_ang": 1.705, "bond_order": 0.51, "charge": -0.62, "hydrogen_bonds_accepted": 0, "angle_from_the_leaving_atom": 82}]}, {"point": "the products' complex", "molecules": "SiH₉N₃OF⁺ + Si₂H₇N + F⁻ + 2 H₂O", "free_energy_at_25_C_kJ_per_mol": {"ωB97M-V": -109.2, "PBE0-D3(BJ)": -103.1, "r²SCAN-D4": -118.2, "LC-ωPBE-D3(BJ)": -107.3, "ωB97M-V in C-PCM": -98.8}, "energy_without_thermal_terms_by_ωB97M-V_kJ_per_mol": -188.0, "centre": "Si2", "centre's_charge": 1.84, "centre's_neighbours": [{"atoms": "Si2–N5", "group": "NH(Si)(Si), which leaves", "length_ang": 4.191, "bond_order": 0, "charge": -1.19, "hydrogen_bonds_accepted": 1}, {"atoms": "Si2–N1", "group": "NH₃", "length_ang": 1.948, "bond_order": 0.45, "charge": -0.76, "hydrogen_bonds_accepted": 0}, {"atoms": "Si2–N3", "group": "NH₂", "length_ang": 1.715, "bond_order": 0.82, "charge": -1.03, "hydrogen_bonds_accepted": 1}, {"atoms": "Si2–N4", "group": "NH₃", "length_ang": 1.938, "bond_order": 0.47, "charge": -0.75, "hydrogen_bonds_accepted": 0}, {"atoms": "Si2–F8", "group": "F", "length_ang": 1.645, "bond_order": 0.57, "charge": -0.6, "hydrogen_bonds_accepted": 0}, {"atoms": "Si2–O12", "group": "OH", "length_ang": 1.641, "bond_order": 0.76, "charge": -0.95, "hydrogen_bonds_accepted": 0}]}], "another_path": {"mechanism": "associative: the centre takes a new group, and the bond breaks afterwards", "points": ["the reactants' complex", "saddle 1", "intermediate 1", "saddle 2", "intermediate 2", {"point": "saddle 6", "what": "Between the two ends of its descents, Si2–O12 forms.", "unstable_mode_per_cm": "78i", "that_mode_mostly_changes": ["Si2–O12"], "free_energy_at_25_C_kJ_per_mol": {"ωB97M-V": -13.8, "PBE0-D3(BJ)": -9.2, "r²SCAN-D4": -20.6, "LC-ωPBE-D3(BJ)": -14.9, "ωB97M-V in C-PCM": -5.5}, "energy_without_thermal_terms_by_ωB97M-V_kJ_per_mol": -107.5, "centre": "Si2", "centre's_charge": 1.76, "centre's_neighbours": [{"atoms": "Si2–N5", "group": "N(Si)(Si), which leaves", "length_ang": 1.777, "bond_order": 0.68, "charge": -1.33, "hydrogen_bonds_accepted": 0}, {"atoms": "Si2–N1", "group": "NH₃", "length_ang": 1.93, "bond_order": 0.49, "charge": -0.77, "hydrogen_bonds_accepted": 0, "angle_from_the_leaving_atom": 98}, {"atoms": "Si2–N3", "group": "NH₂", "length_ang": 1.778, "bond_order": 0.71, "charge": -0.98, "hydrogen_bonds_accepted": 1, "angle_from_the_leaving_atom": 104}, {"atoms": "Si2–N4", "group": "NH₃", "length_ang": 1.932, "bond_order": 0.51, "charge": -0.76, "hydrogen_bonds_accepted": 0, "angle_from_the_leaving_atom": 97}, {"atoms": "Si2–F8", "group": "F", "length_ang": 1.681, "bond_order": 0.53, "charge": -0.62, "hydrogen_bonds_accepted": 0, "angle_from_the_leaving_atom": 102}, {"atoms": "Si2–O12", "group": "OH₂", "length_ang": 2.464, "bond_order": 0.17, "charge": -0.78, "hydrogen_bonds_accepted": 0, "angle_from_the_leaving_atom": 170}]}, {"point": "intermediate 5", "what": "an adduct", "molecules": "Si₃H₁₆N₄OF⁺ + F⁻ + 2 H₂O", "free_energy_at_25_C_kJ_per_mol": {"ωB97M-V": -52.4, "PBE0-D3(BJ)": -48.8, "r²SCAN-D4": -61.9, "LC-ωPBE-D3(BJ)": -56.0, "ωB97M-V in C-PCM": -47.3}, "energy_without_thermal_terms_by_ωB97M-V_kJ_per_mol": -142.4, "centre": "Si2", "centre's_charge": 1.74, "centre's_neighbours": [{"atoms": "Si2–N5", "group": "N(Si)(Si), which leaves", "length_ang": 1.822, "bond_order": 0.61, "charge": -1.32, "hydrogen_bonds_accepted": 0}, {"atoms": "Si2–N1", "group": "NH₃", "length_ang": 1.994, "bond_order": 0.44, "charge": -0.75, "hydrogen_bonds_accepted": 0, "angle_from_the_leaving_atom": 90}, {"atoms": "Si2–N3", "group": "NH₂", "length_ang": 1.813, "bond_order": 0.66, "charge": -0.98, "hydrogen_bonds_accepted": 1, "angle_from_the_leaving_atom": 96}, {"atoms": "Si2–N4", "group": "NH₃", "length_ang": 1.982, "bond_order": 0.45, "charge": -0.76, "hydrogen_bonds_accepted": 0, "angle_from_the_leaving_atom": 175}, {"atoms": "Si2–F8", "group": "F", "length_ang": 1.713, "bond_order": 0.49, "charge": -0.63, "hydrogen_bonds_accepted": 0, "angle_from_the_leaving_atom": 93}, {"atoms": "Si2–O12", "group": "OH₂", "length_ang": 1.84, "bond_order": 0.45, "charge": -0.74, "hydrogen_bonds_accepted": 0, "angle_from_the_leaving_atom": 92}]}, {"point": "saddle 7", "what": "Between the two ends of its descents, H16 moves from O10 to N3 and H27 moves from O12 to O10.", "unstable_mode_per_cm": "1098i", "that_mode_mostly_changes": ["N3–H16", "O10–H16"], "free_energy_at_25_C_kJ_per_mol": {"ωB97M-V": -44.8, "PBE0-D3(BJ)": -48.7, "r²SCAN-D4": -64.9, "LC-ωPBE-D3(BJ)": -54.2, "ωB97M-V in C-PCM": -37.9}, "energy_without_thermal_terms_by_ωB97M-V_kJ_per_mol": -127.8, "centre": "Si2", "centre's_charge": 1.75, "centre's_neighbours": [{"atoms": "Si2–N5", "group": "N(Si)(Si), which leaves", "length_ang": 1.816, "bond_order": 0.62, "charge": -1.32, "hydrogen_bonds_accepted": 0}, {"atoms": "Si2–N1", "group": "NH₃", "length_ang": 1.973, "bond_order": 0.46, "charge": -0.75, "hydrogen_bonds_accepted": 0, "angle_from_the_leaving_atom": 91}, {"atoms": "Si2–N3", "group": "NH₂", "length_ang": 1.857, "bond_order": 0.59, "charge": -0.88, "hydrogen_bonds_accepted": 1, "angle_from_the_leaving_atom": 96}, {"atoms": "Si2–N4", "group": "NH₃", "length_ang": 1.983, "bond_order": 0.46, "charge": -0.76, "hydrogen_bonds_accepted": 0, "angle_from_the_leaving_atom": 177}, {"atoms": "Si2–F8", "group": "F", "length_ang": 1.703, "bond_order": 0.49, "charge": -0.62, "hydrogen_bonds_accepted": 0, "angle_from_the_leaving_atom": 93}, {"atoms": "Si2–O12", "group": "OH₂", "length_ang": 1.813, "bond_order": 0.48, "charge": -0.75, "hydrogen_bonds_accepted": 0, "angle_from_the_leaving_atom": 92}], "other_changing_bonds": [{"atoms": "N3–H16", "length_ang": 1.308, "bond_order": 0.43}, {"atoms": "O10–H16", "length_ang": 1.211, "bond_order": 0.44}, {"atoms": "O10–H27", "length_ang": 1.515, "bond_order": 0.21}, {"atoms": "O12–H27", "length_ang": 1.036, "bond_order": 0.63}]}, {"point": "intermediate 6", "what": "an adduct", "molecules": "Si₃H₁₆N₄OF⁺ + F⁻ + 2 H₂O", "free_energy_at_25_C_kJ_per_mol": {"ωB97M-V": -126.0, "PBE0-D3(BJ)": -117.7, "r²SCAN-D4": -131.0, "LC-ωPBE-D3(BJ)": -129.5, "ωB97M-V in C-PCM": -114.3}, "energy_without_thermal_terms_by_ωB97M-V_kJ_per_mol": -219.7, "centre": "Si2", "centre's_charge": 1.77, "centre's_neighbours": [{"atoms": "Si2–N5", "group": "N(Si)(Si), which leaves", "length_ang": 1.815, "bond_order": 0.62, "charge": -1.32, "hydrogen_bonds_accepted": 0}, {"atoms": "Si2–N1", "group": "NH₃", "length_ang": 1.984, "bond_order": 0.46, "charge": -0.76, "hydrogen_bonds_accepted": 0, "angle_from_the_leaving_atom": 176}, {"atoms": "Si2–N3", "group": "NH₃", "length_ang": 1.965, "bond_order": 0.45, "charge": -0.74, "hydrogen_bonds_accepted": 0, "angle_from_the_leaving_atom": 91}, {"atoms": "Si2–N4", "group": "NH₃", "length_ang": 1.95, "bond_order": 0.47, "charge": -0.76, "hydrogen_bonds_accepted": 0, "angle_from_the_leaving_atom": 92}, {"atoms": "Si2–F8", "group": "F", "length_ang": 1.717, "bond_order": 0.48, "charge": -0.63, "hydrogen_bonds_accepted": 0, "angle_from_the_leaving_atom": 92}, {"atoms": "Si2–O12", "group": "OH", "length_ang": 1.705, "bond_order": 0.63, "charge": -0.94, "hydrogen_bonds_accepted": 0, "angle_from_the_leaving_atom": 94}]}, {"point": "saddle 8", "what": "Between the two ends of its descents, H16 moves from O11 to N5 and H30 moves from N1 to O11.", "unstable_mode_per_cm": "995i", "that_mode_mostly_changes": ["O11–H30", "N1–H30"], "free_energy_at_25_C_kJ_per_mol": {"ωB97M-V": -25.6, "PBE0-D3(BJ)": -26.6, "r²SCAN-D4": -40.4, "LC-ωPBE-D3(BJ)": -35.2, "ωB97M-V in C-PCM": -13.5}, "energy_without_thermal_terms_by_ωB97M-V_kJ_per_mol": -113.3, "centre": "Si2", "centre's_charge": 1.76, "centre's_neighbours": [{"atoms": "Si2–N5", "group": "NH(Si)(Si), which leaves", "length_ang": 2.015, "bond_order": 0.43, "charge": -1.1, "hydrogen_bonds_accepted": 0}, {"atoms": "Si2–N1", "group": "NH₃", "length_ang": 1.863, "bond_order": 0.58, "charge": -0.87, "hydrogen_bonds_accepted": 0, "angle_from_the_leaving_atom": 88}, {"atoms": "Si2–N3", "group": "NH₃", "length_ang": 1.931, "bond_order": 0.49, "charge": -0.78, "hydrogen_bonds_accepted": 0, "angle_from_the_leaving_atom": 91}, {"atoms": "Si2–N4", "group": "NH₃", "length_ang": 1.939, "bond_order": 0.48, "charge": -0.77, "hydrogen_bonds_accepted": 0, "angle_from_the_leaving_atom": 178}, {"atoms": "Si2–F9", "group": "F", "length_ang": 1.7, "bond_order": 0.5, "charge": -0.62, "hydrogen_bonds_accepted": 0, "angle_from_the_leaving_atom": 89}, {"atoms": "Si2–O12", "group": "OH", "length_ang": 1.723, "bond_order": 0.61, "charge": -0.92, "hydrogen_bonds_accepted": 0, "angle_from_the_leaving_atom": 90}], "other_changing_bonds": [{"atoms": "N1–H30", "length_ang": 1.253, "bond_order": 0.48}, {"atoms": "O11–H30", "length_ang": 1.264, "bond_order": 0.39}]}, {"point": "intermediate 7", "what": "an adduct", "molecules": "Si₃H₁₆N₄OF⁺ + F⁻ + 2 H₂O", "free_energy_at_25_C_kJ_per_mol": {"ωB97M-V": -50.6, "PBE0-D3(BJ)": -41.8, "r²SCAN-D4": -55.5, "LC-ωPBE-D3(BJ)": -53.9, "ωB97M-V in C-PCM": -35.2}, "energy_without_thermal_terms_by_ωB97M-V_kJ_per_mol": -147.7, "centre": "Si2", "centre's_charge": 1.76, "centre's_neighbours": [{"atoms": "Si2–N5", "group": "NH(Si)(Si), which leaves", "length_ang": 2.019, "bond_order": 0.42, "charge": -1.11, "hydrogen_bonds_accepted": 0}, {"atoms": "Si2–N1", "group": "NH₂", "length_ang": 1.795, "bond_order": 0.67, "charge": -1.0, "hydrogen_bonds_accepted": 1, "angle_from_the_leaving_atom": 94}, {"atoms": "Si2–N3", "group": "NH₃", "length_ang": 1.962, "bond_order": 0.47, "charge": -0.76, "hydrogen_bonds_accepted": 0, "angle_from_the_leaving_atom": 87}, {"atoms": "Si2–N4", "group": "NH₃", "length_ang": 1.962, "bond_order": 0.45, "charge": -0.75, "hydrogen_bonds_accepted": 0, "angle_from_the_leaving_atom": 174}, {"atoms": "Si2–F8", "group": "F", "length_ang": 1.719, "bond_order": 0.48, "charge": -0.63, "hydrogen_bonds_accepted": 0, "angle_from_the_leaving_atom": 87}, {"atoms": "Si2–O12", "group": "OH", "length_ang": 1.721, "bond_order": 0.62, "charge": -0.92, "hydrogen_bonds_accepted": 0, "angle_from_the_leaving_atom": 92}]}, {"point": "saddle 9", "what": "Between the two ends of its descents, Si2–N5 breaks.", "unstable_mode_per_cm": "108i", "that_mode_mostly_changes": ["Si2–N5"], "free_energy_at_25_C_kJ_per_mol": {"ωB97M-V": -36.7, "PBE0-D3(BJ)": -30.6, "r²SCAN-D4": -41.6, "LC-ωPBE-D3(BJ)": -37.3, "ωB97M-V in C-PCM": -23.6}, "energy_without_thermal_terms_by_ωB97M-V_kJ_per_mol": -130.2, "centre": "Si2", "centre's_charge": 1.79, "centre's_neighbours": [{"atoms": "Si2–N5", "group": "NH(Si)(Si), which leaves", "length_ang": 2.423, "bond_order": 0.21, "charge": -1.12, "hydrogen_bonds_accepted": 0}, {"atoms": "Si2–N1", "group": "NH₂", "length_ang": 1.779, "bond_order": 0.72, "charge": -0.99, "hydrogen_bonds_accepted": 1, "angle_from_the_leaving_atom": 86}, {"atoms": "Si2–N3", "group": "NH₃", "length_ang": 1.897, "bond_order": 0.51, "charge": -0.78, "hydrogen_bonds_accepted": 0, "angle_from_the_leaving_atom": 177}, {"atoms": "Si2–N4", "group": "NH₃", "length_ang": 1.931, "bond_order": 0.49, "charge": -0.78, "hydrogen_bonds_accepted": 0, "angle_from_the_leaving_atom": 87}, {"atoms": "Si2–F8", "group": "F", "length_ang": 1.695, "bond_order": 0.52, "charge": -0.62, "hydrogen_bonds_accepted": 0, "angle_from_the_leaving_atom": 87}, {"atoms": "Si2–O12", "group": "OH", "length_ang": 1.706, "bond_order": 0.65, "charge": -0.91, "hydrogen_bonds_accepted": 0, "angle_from_the_leaving_atom": 83}]}, "the products' complex"]}, "other_minima": [{"point": "intermediate 8", "what": "an adduct", "molecules": "Si₃H₁₅N₄F₂⁺ + OH⁻ + 2 H₂O", "free_energy_at_25_C_kJ_per_mol": {"ωB97M-V": -93.5, "PBE0-D3(BJ)": -87.9, "r²SCAN-D4": -104.9, "LC-ωPBE-D3(BJ)": -94.7, "ωB97M-V in C-PCM": -78.5}, "energy_without_thermal_terms_by_ωB97M-V_kJ_per_mol": -185.6, "centre": "Si2", "centre's_charge": 1.8, "centre's_neighbours": [{"atoms": "Si2–N5", "group": "N(Si)(Si), which leaves", "length_ang": 1.81, "bond_order": 0.63, "charge": -1.32, "hydrogen_bonds_accepted": 0}, {"atoms": "Si2–N1", "group": "NH₃", "length_ang": 1.929, "bond_order": 0.48, "charge": -0.75, "hydrogen_bonds_accepted": 0, "angle_from_the_leaving_atom": 93}, {"atoms": "Si2–N3", "group": "NH₃", "length_ang": 1.934, "bond_order": 0.5, "charge": -0.78, "hydrogen_bonds_accepted": 0, "angle_from_the_leaving_atom": 177}, {"atoms": "Si2–N4", "group": "NH₃", "length_ang": 1.959, "bond_order": 0.46, "charge": -0.75, "hydrogen_bonds_accepted": 0, "angle_from_the_leaving_atom": 92}, {"atoms": "Si2–F8", "group": "F", "length_ang": 1.692, "bond_order": 0.5, "charge": -0.62, "hydrogen_bonds_accepted": 0, "angle_from_the_leaving_atom": 94}, {"atoms": "Si2–F9", "group": "F", "length_ang": 1.707, "bond_order": 0.48, "charge": -0.61, "hydrogen_bonds_accepted": 1, "angle_from_the_leaving_atom": 92}]}], "net_reaction": {"about": "That bond's reaction with the neutral reagent, between separate molecules in the continuum with no explicit water, each at 1 mol/L but for water, which is pure. Against eight measured equilibria, ωB97M-V's net reactions are 28 kJ/mol (109%) too favourable for the four in which HF replaces a borate's OH, and 6 (47%) off on average for the rest. Against the NBS tables (Wagman et al., J. Phys. Chem. Ref. Data 11, Suppl. 2, 1982), ωB97M-V in SMD hydrates a lone HF 14 kJ/mol (43%) too weakly, and a water 4 kJ/mol (16%) too strongly, which by itself makes the side with HF too high.", "smiles": "F + N[Si](N)(N)N([SiH3])[SiH3] >> N[Si](N)(N)F + [SiH3]N[SiH3]", "free_energy_at_25_C_kJ_per_mol": {"ωB97M-V": -86.0, "PBE0-D3(BJ)": -80.4, "r²SCAN-D4": -90.2, "LC-ωPBE-D3(BJ)": -79.3, "CCSD(T)": -84.6, "ωB97M-V in C-PCM": -86.5}, "energy_without_thermal_terms_by_ωB97M-V_kJ_per_mol": -65.7}, "other_saddles_or_held_points": {"about": "These are the structures' own B3LYP-D4 energies, with no thermal terms, above the reactants' complex. None is on the paths above.", "list": [{"between": ["intermediate 8", "intermediate 3"], "is_a_saddle": true, "energy_kJ_per_mol": -67.3, "changing_bonds_ang": ["N–H 1.30", "O–H 1.21"]}, {"between": ["intermediate 4", "an adduct"], "is_a_saddle": true, "energy_kJ_per_mol": 7.0, "changing_bonds_ang": ["N–H 1.26", "O–H 1.25"]}, {"between": ["the products' complex", "a side reaction's product"], "is_a_saddle": true, "energy_kJ_per_mol": 10.5, "changing_bonds_ang": ["Si–N 2.63", "N–Si 3.02"]}, {"between": ["the products' complex", "intermediate 3"], "is_a_saddle": true, "energy_kJ_per_mol": 11.3, "changing_bonds_ang": ["Si–N 2.87", "N–H 1.88"]}, {"between": ["the reactants' complex", "intermediate 2"], "is_a_saddle": true, "energy_kJ_per_mol": 20.6, "changing_bonds_ang": ["Si–F 2.52"]}]}, "starts_in_the_search": 9703, "doubts": ["Some of these results are doubtful; see the notes after them."], "series": ["Si–N(SiH₃)₂, with NH₂ or OH on the centre, in which what changes is the number of OH groups on the centre", "Si–N(SiH₃)₂, with NH₂ or F on the centre, in which what changes is the number of F groups on the centre", "Si(NH₂)₃ bound to N, in which what changes is the group that leaves", "Si(NH₂)₃ bound to SiH₃ through a bridge, in which what changes is the bridge", "Si(NH₂)₃–N(SiH₃)₂ with each etchant"], "structures_ang": {"the separate cluster": ["N 1.807 -1.118 0.863", "Si 0.476 -0.040 0.820", "N 1.180 1.517 1.002", "N -0.638 -0.689 1.956", "N -0.447 0.081 -0.665", "Si -1.771 -1.019 -0.920", "Si 0.114 1.170 -1.901", "H 1.645 -2.122 0.871", "H 2.655 -0.896 0.346", "H 0.599 2.352 0.958", "H 1.931 1.647 1.678", "H -1.552 -0.261 2.090", "H -0.289 -1.055 2.839", "H -2.937 -0.713 -0.053", "H -2.219 -0.906 -2.331", "H -1.373 -2.428 -0.673", "H -0.627 0.890 -3.157", "H -0.118 2.595 -1.552", "H 1.563 0.993 -2.170"], "the reactants' complex": ["N -0.300 0.148 -1.427", "Si 0.432 0.912 0.072", "N -0.140 2.485 0.257", "N -0.169 -0.111 1.301", "N 2.133 0.871 -0.151", "Si 3.116 -0.099 0.932", "Si 2.955 1.789 -1.396", "F -0.116 -3.054 0.735", "F 0.394 -2.509 -1.423", "O -3.013 -0.182 1.299", "O -2.824 -3.010 1.105", "O -3.127 0.421 -1.362", "H 0.017 0.600 -2.292", "H -1.347 0.214 -1.436", "H 0.412 3.312 0.046", "H -1.129 2.698 0.363", "H -0.090 -1.131 1.205", "H 0.015 0.164 2.267", "H 2.820 -1.544 0.788", "H 4.527 0.156 0.553", "H 2.909 0.295 2.345", "H 3.766 2.886 -0.811", "H 1.916 2.365 -2.283", "H 3.850 0.908 -2.183", "H -0.050 -0.866 -1.508", "H 0.150 -2.805 -0.359", "H -3.401 0.338 2.019", "H -2.030 -0.068 1.375", "H -2.998 -2.054 1.225", "H -1.852 -3.057 0.973", "H -3.590 -0.294 -1.825", "H -3.237 0.221 -0.401"], "saddle 1": ["N 1.299 -0.104 0.944", "Si -0.282 -0.167 0.321", "N -0.974 -1.352 1.585", "N -0.876 -0.966 -1.058", "N -1.109 1.319 0.581", "Si -2.556 1.637 -0.342", "Si -0.444 2.446 1.735", "F 0.918 1.066 -1.523", "F 2.375 -0.492 -2.387", "O 2.094 -2.972 -1.259", "O 0.414 3.670 -1.760", "O 0.587 -3.628 0.957", "H 2.026 0.381 0.428", "H 1.678 -0.886 1.473", "H -0.500 -2.279 1.479", "H -1.983 -1.505 1.476", "H -1.051 -1.968 -1.039", "H -0.586 -0.659 -1.982", "H -3.583 0.592 -0.106", "H -3.106 2.942 0.099", "H -2.294 1.709 -1.799", "H -0.248 1.800 3.057", "H -1.403 3.565 1.897", "H 0.857 3.008 1.296", "H -0.826 -1.036 2.550", "H 1.708 0.245 -2.000", "H 2.180 -2.063 -1.622", "H 3.003 -3.299 -1.184", "H 0.864 4.087 -1.011", "H 0.606 2.707 -1.658", "H 1.117 -3.378 0.160", "H 0.095 -4.420 0.693"], "intermediate 1": ["N -0.148 1.995 0.044", "Si -0.639 0.109 0.466", "N -2.345 0.548 0.220", "N 0.156 0.327 1.999", "N 0.265 -0.524 -0.896", "Si 0.318 0.164 -2.491", "Si 1.016 -2.091 -0.728", "F -3.327 1.546 2.269", "F -1.119 -1.495 0.963", "O 2.775 2.170 -0.135", "O -2.905 -3.127 -0.371", "O 2.967 0.220 1.788", "H -0.530 2.363 -0.833", "H 0.882 2.117 -0.007", "H -2.942 -0.258 0.022", "H -2.529 1.242 -0.508", "H 0.223 1.258 2.406", "H -0.085 -0.342 2.729", "H 0.223 -0.918 -3.502", "H 1.571 0.921 -2.748", "H -0.825 1.094 -2.672", "H 0.102 -3.223 -1.022", "H 1.597 -2.273 0.621", "H 2.122 -2.151 -1.723", "H -2.901 1.121 1.405", "H 1.977 0.146 1.862", "H -0.484 2.638 0.769", "H 2.997 1.812 -1.008", "H -2.375 -3.594 -1.033", "H -2.258 -2.565 0.100", "H 2.951 1.432 0.498", "H 3.269 -0.659 1.514"], "saddle 2": ["N -1.415 -0.551 -0.191", "Si -0.081 0.131 0.805", "N 0.585 0.941 -0.892", "N -0.185 1.730 1.476", "N 1.319 -0.915 0.960", "Si 2.957 -0.464 0.606", "Si 1.096 -2.453 1.757", "F -0.813 -0.543 2.216", "F 1.088 -1.078 -2.880", "O -1.705 2.458 -2.021", "O -2.611 2.848 0.550", "O -0.528 -2.339 -1.732", "H -1.842 0.118 -0.837", "H -2.171 -0.933 0.380", "H -0.153 1.523 -1.328", "H 1.391 1.561 -0.773", "H -0.265 1.792 2.489", "H 0.428 2.469 1.134", "H 3.421 -0.946 -0.721", "H 3.860 -1.034 1.638", "H 3.089 1.015 0.626", "H -0.166 -3.107 1.345", "H 2.223 -3.327 1.331", "H 1.144 -2.375 3.239", "H 0.269 -1.753 -2.342", "H 0.847 0.237 -1.606", "H -2.141 2.601 -1.145", "H -2.295 1.856 -2.499", "H -1.796 2.431 0.943", "H -3.342 2.271 0.818", "H -0.977 -1.544 -1.007", "H -1.232 -2.621 -2.337"], "intermediate 2": ["N 1.676 -0.574 -0.302", "Si 0.178 0.261 -0.264", "N -0.647 -1.180 -1.254", "N 0.894 1.435 1.118", "N -0.134 1.517 -1.432", "Si -1.641 2.388 -1.386", "Si 1.110 1.840 -2.607", "F -1.116 0.120 0.758", "F -0.890 -3.327 0.412", "O -2.823 -2.121 1.661", "O 0.912 -0.369 3.450", "O 1.147 -2.590 1.833", "H 1.874 -1.288 -1.000", "H 1.531 -1.984 1.167", "H -1.603 -0.940 -1.533", "H -0.151 -1.417 -2.119", "H 0.258 2.212 1.321", "H 1.011 0.911 2.007", "H -1.807 3.091 -0.087", "H -2.793 1.464 -1.546", "H -1.659 3.383 -2.482", "H 0.648 2.922 -3.506", "H 1.407 0.630 -3.417", "H 2.374 2.263 -1.951", "H 2.538 -0.156 0.039", "H -0.720 -2.056 -0.676", "H -2.547 -1.198 1.556", "H 1.797 1.858 0.880", "H 0.900 -1.222 2.949", "H 0.038 -0.310 3.864", "H -2.100 -2.626 1.193", "H 0.339 -2.936 1.354"], "saddle 3": ["N 1.604 0.905 -0.332", "Si -0.173 0.250 0.068", "N -1.690 -0.873 0.492", "N -0.563 0.177 -1.622", "N -0.864 1.785 0.604", "Si -0.688 2.291 2.253", "Si -1.706 2.725 -0.589", "F 1.015 -1.832 -0.411", "F 0.459 -0.250 1.536", "O 2.177 -1.797 -2.766", "O 2.882 -2.078 1.422", "O -0.823 -3.633 -0.235", "H 2.208 0.138 -0.643", "H 1.612 1.616 -1.071", "H -1.940 -0.798 1.482", "H -1.520 -1.876 0.304", "H -1.233 -0.509 -1.961", "H 0.166 0.293 -2.320", "H -1.328 1.343 3.204", "H -1.333 3.615 2.434", "H 0.739 2.425 2.647", "H -2.208 3.954 0.083", "H -2.889 2.030 -1.155", "H -0.838 3.171 -1.709", "H 2.053 1.325 0.487", "H -2.525 -0.608 -0.040", "H 1.704 -1.807 -1.894", "H 1.605 -1.279 -3.349", "H 2.168 -1.989 0.739", "H 2.599 -1.478 2.127", "H -0.029 -3.038 -0.314", "H -0.642 -4.198 0.531"], "intermediate 3": ["N 0.169 0.823 -1.009", "Si 0.311 -0.758 0.152", "N -1.071 -1.578 -0.704", "N 0.529 -2.290 1.395", "N 1.698 0.072 1.035", "Si 1.350 1.095 2.379", "Si 3.310 -0.191 0.483", "F 1.407 -1.470 -0.947", "F -0.818 -0.046 1.247", "O -2.313 -0.390 -2.769", "O -2.781 1.891 0.773", "O -3.034 2.112 -2.001", "H 1.040 0.980 -1.523", "H -0.007 1.676 -0.471", "H -1.863 -1.759 -0.085", "H -0.801 -2.481 -1.097", "H 0.417 -1.997 2.371", "H 1.467 -2.696 1.323", "H 0.701 0.384 3.516", "H 0.489 2.258 2.031", "H 2.622 1.657 2.908", "H 3.734 -1.617 0.546", "H 4.253 0.565 1.351", "H 3.550 0.283 -0.908", "H -0.579 0.753 -1.705", "H -2.752 1.223 -2.342", "H -1.750 -0.495 -3.551", "H -0.136 -3.052 1.238", "H -2.101 1.209 0.928", "H -2.842 1.967 -0.207", "H -1.818 -0.861 -2.002", "H -2.382 2.734 -2.357"], "saddle 4": ["N -0.157 1.352 0.412", "Si 0.569 -0.068 -0.542", "N -1.044 -0.880 -0.552", "N 0.293 0.812 -2.269", "N 1.169 -0.930 1.198", "Si 2.610 -0.139 1.935", "Si 1.297 -2.718 1.142", "F 2.101 0.715 -0.545", "F 1.277 -1.376 -1.384", "O -2.776 0.284 -2.262", "O -0.764 0.419 2.662", "O -2.641 2.706 -0.998", "H 0.496 2.127 0.539", "H -0.523 0.955 1.545", "H -1.543 -0.831 0.338", "H -1.013 -1.863 -0.815", "H 0.400 1.829 -2.209", "H -0.631 0.637 -2.677", "H 2.759 -0.735 3.287", "H 3.820 -0.458 1.155", "H 2.374 1.307 2.081", "H 2.594 -3.075 0.534", "H 1.271 -3.198 2.545", "H 0.164 -3.311 0.411", "H -0.989 1.751 -0.040", "H -2.182 -0.219 -1.603", "H -3.616 -0.198 -2.290", "H 0.985 0.488 -2.952", "H -1.679 0.103 2.632", "H -2.757 1.865 -1.505", "H 0.380 -0.676 1.855", "H -2.245 3.324 -1.630"], "intermediate 4": ["N -0.157 1.662 -0.129", "Si 0.370 0.140 -0.960", "N -1.286 -0.567 -0.806", "N 0.063 0.877 -2.757", "N 1.039 -0.720 0.781", "Si 2.362 0.197 1.579", "Si 1.393 -2.474 0.604", "F 1.985 0.733 -1.096", "F 0.905 -1.298 -1.759", "O -2.986 0.552 -2.615", "O -0.807 1.738 2.502", "O -1.158 -0.923 2.785", "H 0.494 2.438 -0.254", "H -0.555 1.716 1.514", "H -1.737 -0.358 0.085", "H -1.330 -1.578 -0.929", "H 0.474 1.809 -2.859", "H -0.939 0.958 -2.974", "H 2.333 -0.185 3.013", "H 3.647 -0.244 0.998", "H 2.176 1.652 1.472", "H 2.597 -2.675 -0.222", "H 1.685 -2.974 1.973", "H 0.205 -3.181 0.094", "H -1.060 1.986 -0.479", "H -2.405 0.077 -1.932", "H -3.304 -0.147 -3.205", "H 0.478 0.288 -3.484", "H -1.581 2.318 2.556", "H -1.965 -1.188 2.321", "H 0.225 -0.699 1.426", "H -1.159 0.069 2.757"], "saddle 5": ["N -0.156 1.676 -0.339", "Si 0.348 0.174 -1.172", "N -1.218 -0.594 -0.844", "N 0.089 0.776 -2.963", "N 1.139 -0.841 1.125", "Si 2.431 0.161 1.756", "Si 1.369 -2.563 0.900", "F 1.956 0.686 -1.111", "F 0.939 -1.317 -1.752", "O -2.874 0.248 -2.894", "O -0.768 1.727 2.337", "O -1.535 -0.835 2.831", "H 0.472 2.468 -0.476", "H -0.509 1.703 1.359", "H -1.685 -0.288 0.009", "H -1.233 -1.612 -0.864", "H -0.916 0.808 -3.201", "H 0.538 0.162 -3.651", "H 2.586 -0.045 3.223", "H 3.693 -0.261 1.105", "H 2.182 1.598 1.534", "H 2.566 -2.792 0.062", "H 1.600 -3.246 2.204", "H 0.159 -3.162 0.296", "H -1.095 1.982 -0.600", "H -2.363 -0.088 -2.096", "H -3.420 0.972 -2.555", "H 0.465 1.717 -3.113", "H -1.448 2.414 2.403", "H -2.211 -1.070 2.179", "H 0.257 -0.687 1.630", "H -1.360 0.128 2.678"], "the products' complex": ["N -3.279 1.177 -0.622", "Si -1.385 0.767 -0.820", "N -1.191 1.987 -2.010", "N 0.453 0.194 -1.044", "N 1.114 -2.141 0.873", "Si 1.592 -3.379 -0.241", "Si -0.147 -2.262 2.062", "F -1.841 -0.759 -1.229", "F 1.166 1.859 1.311", "O 2.964 0.036 1.678", "O 0.642 3.842 -0.386", "O -1.185 1.041 0.787", "H -3.706 0.599 0.109", "H -3.442 2.152 -0.348", "H -1.981 2.507 -2.387", "H 3.670 0.199 1.036", "H 0.640 -0.631 -0.447", "H 1.119 0.914 -0.740", "H 0.402 -4.227 -0.499", "H 2.057 -2.773 -1.515", "H 2.687 -4.243 0.276", "H -0.107 -1.047 2.906", "H 0.010 -3.453 2.943", "H -1.468 -2.382 1.399", "H -3.822 1.012 -1.477", "H -0.436 1.948 -2.691", "H -0.263 1.307 1.084", "H 1.858 -1.474 1.144", "H -0.013 3.382 -0.948", "H 0.900 3.154 0.278", "H 2.296 0.764 1.522", "H 0.695 -0.070 -2.004"], "saddle 6": ["N -0.025 -0.421 1.260", "Si 0.243 0.316 -0.503", "N 1.036 1.719 0.247", "N -1.190 -0.816 -1.134", "N 1.586 -0.736 -1.001", "Si 1.577 -2.472 -1.045", "Si 3.082 0.030 -1.451", "F -0.041 1.200 -1.904", "F -2.025 -2.239 1.021", "O -0.638 3.499 1.528", "O -3.518 -0.242 1.583", "O -1.862 1.409 0.165", "H 0.865 -0.744 1.652", "H -0.381 0.295 1.900", "H 1.710 1.510 0.985", "H 0.047 2.884 1.124", "H -1.549 -1.516 -0.445", "H -1.987 -0.224 -1.383", "H 2.913 -3.001 -0.673", "H 0.575 -2.994 -0.085", "H 1.233 -3.011 -2.389", "H 3.869 -0.941 -2.256", "H 3.911 0.415 -0.278", "H 2.861 1.243 -2.273", "H -0.703 -1.216 1.308", "H 1.469 2.372 -0.405", "H -1.643 2.195 0.711", "H -0.577 3.353 2.484", "H -3.006 -1.083 1.377", "H -4.391 -0.362 1.179", "H -2.508 0.880 0.700", "H -0.933 -1.302 -1.998"], "intermediate 5": ["N -0.340 -1.785 -0.634", "Si 0.646 -0.125 -0.135", "N 1.552 1.301 0.523", "N 1.066 -1.088 1.546", "N 0.146 0.655 -1.704", "Si -1.318 1.564 -1.792", "Si 1.214 0.516 -3.054", "F 2.001 -0.904 -0.837", "F -2.637 -1.181 1.120", "O -0.144 2.363 2.304", "O -1.137 -2.852 2.495", "O -0.921 0.391 0.680", "H 0.150 -2.642 -0.364", "H -1.289 -1.851 -0.244", "H 2.437 1.062 0.974", "H 0.613 2.111 1.666", "H 1.221 -0.429 2.315", "H 0.333 -1.738 1.883", "H -1.435 2.143 -3.159", "H -2.544 0.749 -1.581", "H -1.373 2.713 -0.848", "H 1.354 -0.879 -3.554", "H 2.583 1.031 -2.780", "H 0.678 1.316 -4.187", "H -0.436 -1.818 -1.652", "H 1.783 1.969 -0.213", "H -0.837 1.113 1.360", "H -0.460 3.229 2.004", "H -1.795 -2.256 2.054", "H -1.300 -2.753 3.445", "H -1.740 -0.293 0.916", "H 1.928 -1.633 1.455"], "saddle 7": ["N -0.363 -1.780 -0.624", "Si 0.603 -0.132 -0.130", "N 1.527 1.329 0.548", "N 1.040 -1.078 1.557", "N 0.139 0.664 -1.696", "Si -1.344 1.543 -1.807", "Si 1.236 0.553 -3.028", "F 1.989 -0.860 -0.800", "F -2.624 -1.180 1.136", "O -0.097 2.241 2.216", "O -1.144 -2.843 2.512", "O -0.919 0.424 0.685", "H 0.136 -2.637 -0.368", "H -1.303 -1.847 -0.207", "H 2.427 1.089 0.971", "H 0.779 1.921 1.443", "H 1.192 -0.424 2.332", "H 0.310 -1.733 1.895", "H -1.466 2.085 -3.188", "H -2.551 0.705 -1.579", "H -1.422 2.711 -0.890", "H 1.407 -0.835 -3.537", "H 2.589 1.086 -2.715", "H 0.710 1.359 -4.161", "H -0.485 -1.810 -1.639", "H 1.736 2.005 -0.189", "H -0.779 1.174 1.386", "H -0.407 3.119 1.950", "H -1.800 -2.245 2.067", "H -1.303 -2.737 3.461", "H -1.717 -0.251 0.931", "H 1.905 -1.619 1.466"], "intermediate 6": ["N 0.530 -0.961 1.687", "Si 0.469 0.303 0.160", "N 1.787 1.397 1.122", "N -0.739 -0.926 -0.753", "N 0.531 1.424 -1.266", "Si -0.693 2.638 -1.380", "Si 1.741 1.210 -2.477", "F 1.779 -0.625 -0.448", "F -1.698 -2.593 1.265", "O -0.040 -4.434 0.392", "O -2.925 -0.387 1.889", "O -0.798 1.147 0.927", "H 1.397 -1.505 1.712", "H 0.451 -0.478 2.586", "H 2.683 1.423 0.627", "H 1.996 1.114 2.084", "H -1.188 -1.631 -0.138", "H -1.495 -0.406 -1.206", "H -0.502 3.367 -2.666", "H -2.076 2.091 -1.424", "H -0.635 3.673 -0.314", "H 1.607 2.279 -3.503", "H 1.640 -0.087 -3.202", "H 3.126 1.311 -1.939", "H -0.252 -1.644 1.664", "H 1.453 2.364 1.175", "H -0.680 -3.754 0.728", "H 0.635 -3.920 -0.075", "H -2.548 -1.283 1.668", "H -3.728 -0.309 1.354", "H -1.576 0.638 1.246", "H -0.252 -1.435 -1.494"], "saddle 8": ["N 0.209 -1.278 -0.670", "Si -0.115 -0.169 0.791", "N 1.356 0.917 0.169", "N 1.081 -1.229 1.890", "N -1.405 0.864 -0.360", "Si -1.611 2.584 0.133", "Si -2.981 0.016 -0.599", "F 3.514 -0.521 0.884", "F -1.411 -1.135 1.319", "O 3.118 -2.336 -0.899", "O -0.065 0.205 -2.671", "O -0.328 0.987 2.050", "H 1.162 -1.666 -0.703", "H -0.421 -2.082 -0.691", "H 1.394 1.820 0.646", "H -0.974 0.844 -1.330", "H 0.956 -1.012 2.882", "H 2.088 -1.067 1.661", "H -0.303 3.233 0.327", "H -2.481 2.661 1.321", "H -2.300 3.245 -1.003", "H -3.698 0.773 -1.653", "H -3.764 0.070 0.648", "H -2.737 -1.358 -1.071", "H 2.276 0.444 0.361", "H 1.332 1.113 -0.837", "H 3.345 -1.624 -0.232", "H 3.447 -2.003 -1.747", "H -0.643 -0.183 -3.342", "H 0.077 -0.636 -1.738", "H -1.024 0.755 2.680", "H 0.907 -2.232 1.784"], "intermediate 7": ["N -1.362 -0.516 0.124", "Si 0.353 -0.878 -0.265", "N 0.352 0.723 -1.400", "N -0.180 -1.968 -1.807", "N 1.085 0.289 1.211", "Si 0.715 -0.387 2.837", "Si 2.807 0.770 1.023", "F 1.975 -1.098 -0.790", "F -0.296 2.476 0.594", "O -2.960 0.238 -1.955", "O -2.539 2.839 -0.767", "O 0.418 -2.276 0.735", "H -1.513 0.384 0.582", "H -2.410 -0.151 -1.201", "H -0.368 0.697 -2.127", "H 1.243 0.886 -1.875", "H 0.577 -2.594 -2.097", "H -0.467 -1.455 -2.646", "H 1.691 -1.446 3.158", "H 0.913 0.735 3.790", "H -0.681 -0.841 2.931", "H 3.682 -0.401 1.216", "H 2.997 1.419 -0.288", "H 3.091 1.758 2.094", "H -1.794 -1.222 0.719", "H 0.138 1.560 -0.818", "H -3.860 -0.091 -1.810", "H -1.711 2.700 -0.239", "H -2.713 1.975 -1.196", "H 0.535 1.194 1.122", "H 1.258 -2.753 0.698", "H -0.973 -2.564 -1.553"], "saddle 9": ["N -0.646 -1.252 0.274", "Si 0.059 0.094 -0.652", "N -1.552 0.659 -1.479", "N -0.177 1.246 0.880", "N 2.179 -0.573 0.313", "Si 2.712 -2.089 -0.438", "Si 3.333 0.776 0.301", "F 0.442 -0.926 -1.950", "F -2.368 2.618 0.173", "O -4.012 1.172 1.621", "O -3.411 -1.345 0.518", "O 0.991 1.370 -1.294", "H -0.386 -1.322 1.258", "H -0.479 -2.168 -0.141", "H -2.240 -0.095 -1.558", "H -1.377 1.001 -2.429", "H -0.336 0.760 1.766", "H -1.012 1.871 0.727", "H 3.168 -1.781 -1.809", "H 1.617 -3.079 -0.429", "H 3.857 -2.647 0.328", "H 4.516 0.404 1.122", "H 3.789 1.011 -1.082", "H 2.722 1.975 0.911", "H 1.897 -0.768 1.282", "H -2.006 1.445 -0.950", "H -3.410 1.750 1.082", "H -3.841 0.268 1.277", "H -3.599 -2.108 1.086", "H -2.411 -1.318 0.440", "H 1.358 1.179 -2.168", "H 0.622 1.870 1.022"], "intermediate 8": ["N 0.116 1.210 -0.687", "Si 0.263 -0.540 0.112", "N -1.475 -0.968 -0.621", "N 0.295 -2.369 0.810", "N 1.862 -0.162 0.872", "Si 1.899 0.513 2.465", "Si 3.312 -0.466 -0.023", "F 0.962 -1.113 -1.319", "F -0.585 -0.022 1.501", "O -1.379 1.361 -3.224", "O -2.723 1.915 1.224", "O -3.057 1.178 -1.284", "H -0.452 1.849 -0.122", "H -0.296 1.218 -1.639", "H -2.036 -1.523 0.033", "H -1.395 -1.526 -1.476", "H -0.209 -2.450 1.700", "H 1.258 -2.662 0.998", "H 1.316 -0.387 3.496", "H 1.201 1.823 2.562", "H 3.315 0.749 2.852", "H 3.486 -1.903 -0.369", "H 4.483 -0.073 0.801", "H 3.386 0.314 -1.287", "H 1.041 1.640 -0.765", "H -1.369 0.510 -3.686", "H -2.128 1.282 -2.529", "H -0.103 -3.074 0.181", "H -2.051 1.282 1.525", "H -2.890 1.647 0.263", "H -2.092 -0.134 -0.868", "H -3.955 0.884 -1.492"]}, "notes_on_the_results": {"doubts": ["Another path's highest level is nearly as low, and its barrier differs by over 10 kJ/mol. Which of the two is taken is uncertain."]}, "run_times": ["search by a learned potential (OrbMol-v2) plus a model of solvation (32 atoms): 898 s on 32 vCPUs (AMD EPYC).", "convergence of saddles, with the descents to their ends, by B3LYP-D4 in C-PCM water, in PySCF, 15 runs (32 atoms): 405 to 1,320 s each on 16 vCPUs (AMD EPYC, Intel Xeon).", "relaxation of the lowest candidates by B3LYP-D4 in C-PCM water, in PySCF, 11 runs (32 atoms): 57 to 761 s each on 16 vCPUs (AMD EPYC, Intel Xeon).", "vibrations by B3LYP-D4 in C-PCM water, in PySCF, 19 runs (32 atoms): 660 to 1,337 s each on 32 vCPUs (AMD EPYC, Intel Xeon).", "search by a learned potential (OrbMol-v2) plus a model of solvation, 3 runs (11 to 19 atoms): 122 to 350 s each on 16 vCPUs (AMD EPYC).", "relaxation of the lowest candidates by B3LYP-D4 in C-PCM water, in PySCF (19 atoms): 196 s on 8 vCPUs (AMD EPYC).", "vibrations by B3LYP-D4 in C-PCM water, in PySCF (19 atoms): 234 s on 16 vCPUs (AMD EPYC).", "relaxation of the lowest candidates by B3LYP-D4 in C-PCM water, in PySCF, 4 runs (2 to 13 atoms): 12 to 132 s each on 4 vCPUs (AMD EPYC).", "vibrations by B3LYP-D4 in C-PCM water, in PySCF, 4 runs (2 to 13 atoms): 7 to 175 s each on 4 vCPUs (AMD EPYC).", "search by a learned potential (OrbMol-v2) plus a model of solvation, 2 runs (2 to 10 atoms): 11 to 133 s each on 4 vCPUs (AMD EPYC).", "def2-TZVPD single points in PySCF, in four functionals in SMD water, and in ωB97M-V also in C-PCM and a vacuum, 19 runs (32 atoms): 557 to 755 s each on 8 vCPUs (AMD EPYC, Intel Xeon).", "def2-TZVPD single points in PySCF, in four functionals in SMD water, and in ωB97M-V also in C-PCM and a vacuum, 5 runs (2 to 19 atoms): 11 to 182 s each on 4 vCPUs (AMD EPYC)."]}